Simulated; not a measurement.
{"material": "amorphous Zn₄₂Sn₂₇W₁₈Si₁₃ oxide", "nominal_atomic_percent": {"O": 63.77, "Si": 4.71, "Sn": 9.78, "W": 6.52, "Zn": 15.22}, "how_its_cells_were_made": "The learned potential PET-MAD-S 1.6 cooled 6 melts of about 99 atoms (starting temperature 3200 to 3800 K) at 71 to 84 K/ps, with its pressure corrected to DFT's, to 45% of their starting temperature, and then to 300 K in a few ps. VASP, in r²SCAN+rVV10 without spin, then relaxed each glass's atoms and volume at 0 K. Springs kept the hot anions from pairing. So fast a quench leaves more disorder than a real glass has, and the composition may really crystallise or unmix.", "cell": "Number 1 of 6. One cell's values scatter about the glass's.", "atoms_in_the_cell": {"O": 63, "Si": 5, "Sn": 10, "W": 6, "Zn": 15}, "structure": {"method": "A learned potential's quench, last relaxed in r²SCAN+rVV10 by our DFT code.", "cubic_cell_side_angstrom": 10.879, "positions_angstrom": {"O": [[2.42, 8.03, 3.81], [1.46, 3.59, 0.49], [5.68, 9.64, 0.08], [4.32, 7.45, 1.85], [0.6, 6.76, 5.41], [6.57, 7.13, 6.08], [7.28, 3.71, 7.68], [3.45, 7.48, 6.02], [2.82, 9.58, 0.19], [2.79, 5.39, 9.07], [2.53, 5.47, 3.44], [0.5, 1.1, 1.48], [4.73, 7.15, 10.1], [0.72, 0.22, 9.2], [0.63, 9.3, 1.71], [0.11, 3.74, 3.34], [2.65, 4.88, 5.89], [8.91, 2.33, 2.01], [10.47, 1.64, 6.89], [2.89, 1.61, 10.22], [0.01, 4.08, 6.08], [9.45, 10.49, 2.28], [4.43, 9.81, 3.04], [7.66, 8.11, 10.48], [10.84, 0.21, 4.17], [4.34, 4.38, 0.75], [10.07, 6.85, 9.68], [7.01, 8.98, 8.14], [8.41, 5.12, 3.25], [7.14, 5.89, 1.06], [5.1, 5.18, 7.18], [5.22, 1.74, 4.47], [5.93, 0.82, 9.57], [2.15, 8.05, 8.77], [8.64, 10.64, 6.49], [8.41, 2.58, 4.72], [2.05, 10.69, 2.98], [8.05, 0.66, 0.38], [3.39, 10.8, 5.34], [7.27, 3.04, 10.27], [9.53, 7.1, 1.79], [6.3, 4.21, 5.1], [3.83, 10.45, 8.38], [8.48, 5.32, 5.95], [7.54, 6.2, 8.42], [7.05, 8.52, 2.37], [9.24, 7.96, 7.26], [8.95, 8.59, 4.71], [0.6, 9.84, 6.77], [9.24, 9.58, 9.35], [10.04, 2.46, 10.39], [5.93, 9.73, 5.37], [1.95, 6.76, 0.54], [4.4, 1.09, 1.37], [1.63, 3.1, 7.97], [8.33, 1.19, 8.84], [1.73, 2.17, 5.5], [4.73, 3.04, 8.59], [6.31, 3.35, 2.46], [9.71, 4.83, 0.9], [2.98, 2.61, 2.94], [7.21, 0.77, 3.11], [6.15, 1.37, 6.91]], "Si": [[8.64, 5.73, 1.79], [0.76, 2.78, 6.65], [0.35, 10.76, 2.59], [8.52, 1.99, 10.27], [8.4, 0.81, 2.01]], "Sn": [[7.59, 8.93, 6.17], [7.26, 10.14, 9.76], [6.04, 7.75, 0.84], [10.0, 10.86, 7.95], [4.18, 0.05, 10.36], [3.24, 2.74, 0.95], [10.67, 3.08, 1.44], [9.57, 4.33, 4.66], [3.75, 0.81, 3.41], [2.77, 8.9, 2.1]], "W": [[8.64, 7.57, 8.94], [6.32, 2.36, 8.37], [2.33, 6.46, 5.05], [2.96, 6.92, 9.85], [6.62, 2.79, 4.07], [6.79, 5.48, 6.74]], "Zn": [[4.08, 8.94, 4.92], [1.47, 0.2, 5.41], [0.91, 10.36, 0.05], [2.07, 9.88, 8.08], [6.34, 9.91, 3.41], [9.37, 0.94, 5.17], [3.35, 4.19, 7.61], [6.27, 4.16, 0.64], [3.52, 5.7, 1.87], [4.78, 0.01, 6.74], [1.13, 2.28, 9.61], [8.94, 8.59, 2.8], [0.03, 6.47, 0.54], [1.91, 3.63, 4.18], [10.55, 8.39, 5.78]]}}, "density": {"method": "The volume that VASP's r²SCAN+rVV10 gave after the learned potential's quench.", "known_error": "It was 4% from the measured density (root mean square) in 45 oxide glasses and dense films.", "g_per_cm3": 5.7}, "thermal_conductivity": {"method": "Calculated by the harmonic theory of Allen and Feldman, in r²SCAN+rVV10 without spin, by our plane-wave PAW DFT code. That relaxed the cell's atoms again at its volume, to 0.003 eV/Å, and found its force constants by perturbation theory, at 500 eV and Γ. They were interpolated to 4×4×4 wavevectors, with the long-ranged forces of the Born charges. A mode's diffusivity sums its couplings to the others by the heat flux, and we gave that sum's delta function a Gaussian's standard deviation of 1.1 meV, which is four spacings of the lower half of the modes. The modes have Bose–Einstein statistics, and the structure is frozen at every temperature. Anharmonicity, the long free paths of sound waves, any electrons' heat and a film's interfaces are left out.", "known_error": "It usually reads low, and it failed its check on films. For about 55 bulk oxide glasses at room temperature, it gave a median 0.8 of the measured value, and 0.65 to 1.1 for eight in ten. About a quarter of those were measured as diffusivities, which we multiplied by our own heat capacities. For 19 oxide and nitride films the median was 0.8 too, but that range was 0.5 to 1.6, and it predicted the changes between one laboratory's films no better than assuming none. In–Zn and In–Ga–Zn oxides read 0.45 to 0.75, and no oxide of Hf or Zr could be checked. Other temperatures are nearly unchecked, and the cold values can be much lower still, as Si₃N₄'s was at 100 K.", "at_300_k_w_per_m_k": 0.608, "along_x_y_and_z_at_300_k_w_per_m_k": [0.602, 0.595, 0.625], "by_temperature_w_per_m_k": {"100 K": 0.355, "150 K": 0.459, "200 K": 0.527, "250 K": 0.574, "300 K": 0.608, "400 K": 0.651, "500 K": 0.676, "600 K": 0.692}}, "dielectric_response": {"method": "Perturbation theory in r²SCAN+rVV10 by our DFT code, on a shifted 2×2×2 mesh, with the ions' part from the harmonic modes at Γ. One soft mode can dominate that part in a cell.", "known_error": "These weren't themselves checked against measurements. In 356 oxide cells both constants were a median 2% above those of a method in VASP, whose static constant erred by about 25% against measured oxides. That one was 1.6 to 1.8 times too high for five of nine films with much La or Zr, and only 0.4 to 0.6 of the four highest measured constants, those of Nb₂O₅, SrTa₂O₆, LaLuO₃ and a bismuth borate.", "electronic_dielectric_constant": 3.7, "static_dielectric_constant": 11.1, "mean_born_charges_e": {"O": -1.96, "Si": 3.29, "Sn": 4.07, "W": 5.36, "Zn": 2.26}}, "run_times": ["r²SCAN+rVV10 relaxation, perturbation theory with a field and Allen–Feldman sums in our DFT code (99 atoms): 522 s on 16 vCPUs (AMD EPYC)."]}